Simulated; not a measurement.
{"formula": "BaPdAg2In", "space_group": "Imm2", "property": "plasma frequency and Fermi velocity", "method": {"name": "r²SCAN", "program": "The DFT code and BoltzTraP2 26.3.1", "known_error": "In our tests on 28 metals, its plasma frequencies missed the measured ones by 13% in the median and were mostly too high, most of all in the magnets Fe and FeSn, at 1.7 and 2.6 times the measured."}, "notes": ["BoltzTraP2 interpolated the bands from 711 irreducible k-points. The sums over the Fermi surface are at 300 K, without spin–orbit coupling. The plasma frequency is Drude's, unscreened. All electrons are taken to have one mean free path λ, which isn't calculated. Correlations that make electrons heavier are left out."], "structure": {"cell": {"a": 4.416, "b": 4.621, "c": 12.073}, "sites": [["Ba", "2a", 0, 0, 0], ["Pd", "2a", 0, 0, 0.3897], ["Ag", "2a", 0, 0, 0.6163], ["Ag", "2b", 0, 0.5, 0.2602], ["In", "2b", 0, 0.5, 0.7585]], "relaxed_in": "r²SCAN", "starting_structure": "a calculated one from the Alexandria database"}, "values": {"plasma_frequency_eV": 4.84, "rms_fermi_velocity_1e5_m_per_s": 6.77, "resistivity_times_mean_free_path_1e-16_ohm_m2": 15.0, "lowest_plasma_frequency_eV": 4.05, "highest_plasma_frequency_eV": 5.36, "resistivity_times_mean_free_path_along_best_axis_1e-16_ohm_m2": 12.6, "resistivity_times_mean_free_path_along_worst_axis_1e-16_ohm_m2": 20.7}, "ground_state": {"method": "r²SCAN", "program": "dft", "energy_above_hull_meV_per_atom": 81, "magnetic_order": "none"}, "notes_on_the_results": {"notes": ["The plasma frequency is 5.36 eV along b, 5.02 along a and 4.05 along c, with a root mean square of 4.84. On their own k-mesh, these sums have 0.48 states per eV and atom at the Fermi level.", "The resistivity times λ is 12.6 × 10⁻¹⁶ Ω m² along b, 13.7 along a and 20.7 along c, with a harmonic mean of 15.0."]}, "run_times": {"this_property": ["r²SCAN single point with band energies, 2 runs (5 atoms, 432 k-points): 32 s (bands at 110 k-points) and 53 s (bands at 278 k-points) on 4 vCPUs (Intel Xeon).", "r²SCAN single point with band energies, 3 runs (5 atoms, 432 k-points): from 17 s (bands at 711 k-points) to 19 s (bands at 320 k-points) on 16 vCPUs (AMD EPYC), summing to 54 s.", "BoltzTraP2, band interpolation and Boltzmann transport, 3 runs (5 atoms, 4 bands): from 11 s (110 irreducible k-points) to 15 s (711 irreducible k-points) on 4 vCPUs (AMD EPYC), summing to 37 s.", "Together these used 23 vCPU-minutes."]}}